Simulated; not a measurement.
{"formula": "Sr2MgAg3Ge4", "space_group": "P-4m2", "property": "orbital make-up of the electronic states", "method": {"name": "r²SCAN, with Löwdin's projections of the states", "program": "our DFT code", "known_error": "In our tests on 61 crystals, our DFT code and VASP agreed within 0.05 eV on a centre and 1 point on a share nine times in ten, but another choice of orbitals often changes a share by 10 to 60% of itself, and typically moves a centre by 0.1 eV, or by 0.3 for an early metal's d and 0.7 for a metal's p."}, "notes": ["Our DFT code projects the states on free atoms' orbitals, made orthogonal by Löwdin's method, and our own script averages over energy, so counts and shares are approximate.", "A shell's centre is the mean energy of the middle 80% of its filled states, over all its element's atoms, and its marks are the means around their 10% and 90% points. Its count includes its share of the bonds, so a formally empty shell has one too.", "Energies are from the Fermi level, and states are counted down to −12 eV, or −17 for Ge 4s and Ge 4p. A shell may have gaps between its marks, so its centre is a mean and needn't be a level. Weight in a distant band can pull a mark far out, and the centre too.", "Densities of states are of both spins, and are converged to about 5%, except beside narrow peaks and in dips. Those at the Fermi level are averaged over about 0.1 eV, so beside a steep edge they take in its tail.", "The rest of the states lies in shells that aren't named, such as most elements' outer s, or in no orbital, as between the atoms. Most metals' empty p shells aren't projected on, so their neighbours' counts and shares take in part of that weight.", "The empty d shell of Sr is projected on for the shares, and not for the counts.", "The d shell of Sr is wide enough to take in part of the neighbours' states, so its weight at the Fermi level can be too high."], "values": {"filled_shells": {"Ag 4d": {"electrons_per_atom": 9.8, "centre_eV": -5.16, "lower_mark_eV": -5.9, "upper_mark_eV": -4.0}, "Ge 4s": {"electrons_per_atom": 1.7, "centre_eV": -8.19, "lower_mark_eV": -10.0, "upper_mark_eV": -2.9}, "Ge 4p": {"electrons_per_atom": 3.5, "centre_eV": -2.31, "lower_mark_eV": -5.7, "upper_mark_eV": -0.5}}, "states_at_the_fermi_level_per_eV_per_atom": 0.37, "mean_states_per_eV_per_atom_in_ranges_from_the_fermi_level": {"−1.5 to 0 eV": 0.52, "−0.3 to 0 eV": 0.36, "0 to 0.3 eV": 0.37, "0 to 1.5 eV": 0.24}, "shares_at_the_fermi_level_percent": {"Ge 4p": 65, "Sr 4d": 15, "Ag 4d": 8, "Ge 4s": 5, "the rest": 8}, "states_at_the_fermi_level_per_eV_per_atom_of_its_element": {"Sr 4d": 0.27, "Ag 4d": 0.099, "Ge 4s": 0.043, "Ge 4p": 0.6}}, "structure": {"cell": {"a": 4.401, "c": 11.402}, "sites": [["Sr", "2g", 0, 0.5, 0.2532], ["Mg", "1a", 0, 0, 0], ["Ag", "1b", 0.5, 0.5, 0], ["Ag", "2g", 0, 0.5, 0.634], ["Ge", "1c", 0.5, 0.5, 0.5], ["Ge", "1d", 0, 0, 0.5], ["Ge", "2g", 0, 0.5, 0.8603]], "relaxed_in": "r²SCAN", "starting_structure": "a calculated one from the Alexandria database"}, "ground_state": {"method": "r²SCAN", "program": "our DFT code", "energy_above_hull_meV_per_atom": 81, "magnetic_order": "none"}, "notes_on_the_results": {"notes": ["Within 1.5 eV of the Fermi level the density of states, per eV and atom and averaged over about 0.1 eV, is highest (0.64) at −1.00 eV. It stays above half of that from −2.73 to +0.42 eV, which reaches beyond those 1.5 eV. Within 1.5 eV of the Fermi level it is lowest (0.12) at the upper end of that range."]}, "run_times": {"this_property": ["Our DFT code, r²SCAN single point with density of states, 2 runs (10 atoms, 192 k-points, 1,350-point k-mesh for the density of states): 25 to 34 s each on 16 vCPUs (AMD EPYC).", "Of these, the runs added for the analysis of the shells (methods run: r²SCAN) used 6.7 vCPU-minutes.", "Of these, the runs added for the analysis of the Fermi level (methods run: r²SCAN) used 9.1 vCPU-minutes.", "A calculation may also rest on runs that weren't added for it."]}}